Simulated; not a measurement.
{"property": "adsorption energy", "adsorbate": "N", "adsorbate_name": "nitrogen atom", "adsorbate_formula": "N", "surface": "a free sheet of graphene", "series": ["Adsorption of single atoms on a free sheet of graphene, changing the element", "Adsorption of NHx on a free sheet of graphene, changing the number of H", "Adsorption of N on layered materials, changing the material"], "definition": "The energy of the slab with one adsorbate, less those of the relaxed clean slab and the free adsorbate, so that a negative one means binding. It has no zero-point, thermal or spin–orbit term.", "method": "Plane-wave PAW DFT, with a dipole correction and Gaussian smearing of 0.2 eV, extrapolated to none. r²SCAN+rVV10 relaxed the slabs at a cutoff of 570 eV with a shifted 3×3 mesh. rev-vdW-DF2 and RPBE-D3 are self-consistent single points on those structures, at 510 eV. D3 is the dftd3 library's, with zero damping for RPBE. The free adsorbate is in a box, at Γ with 0.01 eV of smearing. The DFT code's cutoffs are the middle of a smooth edge, and its single points have its search for lower electronic states. Its runs with the adsorbate are spin-polarised, with a free moment.", "slab": "The sheet has the bulk crystal's lattice, and one atom is held so that it can't drift. Its cell has 50 C, and one adsorbate on one side, which is 0.77 per nm².", "search": "The learned potential PET-MAD with D3 and another learned potential proposed poses from 128 starts and 8 further moves. DFT took a few steps in 11 trials, and went on to relax 6. The search didn't look for reactions with the surface or for sites beneath it, which may lie lower. Starts were put in contact, so a barrier may lie between the gas and a structure here.", "known_errors": "Against 9 measured energies of hydrocarbons, N₂ and CO on graphite or graphene, r²SCAN+rVV10 passed our check. It missed them by 0.01 eV on average (3% of their mean), and changes between like cases by 0.02 eV (7%). The other methods' errors in the energies were 6% in rev-vdW-DF2 and 6% in RPBE-D3. None of those adsorbates was a radical or a reactive fragment, so this case counts as unchecked. In 76 adsorptions of molecules on silicon and, less often, its oxide and nitride, mostly weak ones, the mean differences from our values corrected to CCSD(T) were 8% (0.05 eV) for r²SCAN+rVV10, 10% for rev-vdW-DF2, 12% for ωB97M-V, 15% for RPBE-D3 and 17% for HSE06-D3. In 70 random cases, two searches that were at least as thorough as this one differed by over 0.05 eV in five (by up to 1.2 eV, or about 50%), and in a sixth only one of them found a minimum with the molecule whole. So a lower structure is missed in a few per cent or more. In 25 cases, 1.3 to 2 times the area moved the energy by 0.02 eV on average (1%), and 0.19 at most. In 27 cases on nine crystalline faces, a slab half as thick again moved it by 0.01 eV on average (1%) and 0.08 at most, but on rutile TiO₂(110) the thickness moved it by up to 0.3 eV (12%).", "adsorption_energy_eV": {"r²SCAN+rVV10": -0.41, "rev-vdW-DF2": -0.75, "RPBE-D3": -0.6}, "the_same_from_half_of_N2_eV": {"r²SCAN+rVV10": 4.38, "rev-vdW-DF2": 4.4, "RPBE-D3": 4.46}, "in_r²SCAN+rVV10": {"geometry": {"about": "A bond here is a distance within 0.4 Å of the sum of two covalent radii, or 0.3 Å with H.", "binding": "It is bonded to 2 C of the surface.", "bonds_to_the_surface": {"adsorbate N to surface C (which had bonds to 3 C)": {"ang": [1.46, 1.46], "bond_index_ICOBI": [0.92, 0.92]}}, "height_of_its_lowest_N_over_the_outermost_C_ang": 1.69, "largest_move_in_the_slab_but_for_H_ang": {"C": 0.3}, "shortest_distance_to_its_periodic_images_ang": 12.27}, "parts_of_the_energy_eV": {"straining_the_slab": 1.02, "joining_the_two_in_those_shapes": -1.43}, "rVV10's_term_within_the_whole_eV": -0.08, "bader_charges_e": {"net_on_the_adsorbate's_atoms": -0.56, "at_its_closest_bonds_before_and_after": {"surface C (which had bonds to 3 C)": [0.0, 0.21]}}, "work_function_clean_and_covered_eV": [4.27, 4.67], "moments_muB": {"free_adsorbate": 3.0, "clean_slab": 0.0, "slab_with_the_adsorbate": 0.99, "of_which_on_the_adsorbate_by_hirshfeld": 0.75}, "vibrations": {"about": "Harmonic and unscaled. The slab is fixed but for atoms bonded to the adsorbate (unless 6.5 or more times as heavy as their partner), so some modes are partly the slab's. The zero-point change is with all of it fixed. The adsorbed list has only modes with over 12% of their kinetic energy on the adsorbate. Modes against the surface are rough, and those under 100 cm⁻¹ aren't listed.", "rougher_modes_mostly_of_the_slab's_atom_that_also_stretch_the_bond": [{"per_cm": 947, "largest_share_of_one_C–N_bond's_stretching": 0.3, "share_of_kinetic_energy_on_the_adsorbate": 0.11}], "change_of_zero_point_energy_on_adsorption_eV": 0.1}, "other_relaxed_structures": [{"binding": "No atom of it is within bonding distance of the surface, and it has no ordinary hydrogen bond.", "moment_muB": 3.0, "energy_from_the_same_zero_eV": -0.1}], "structure": {"about": "In Å, from the slab's nearest atom, with z along the outward normal.", "cell_ang": [[12.274, 0.0, 0.0], [-6.137, 10.629, 0.0], [0.0, 0.0, 17.0]], "adsorbate": ["N 0.67 -0.38 1.24"], "nearest_atoms_of_the_slab": ["C 0.00 0.00 0.00", "C 1.33 -0.77 0.00", "C 1.29 -2.20 -0.29", "C 0.04 1.43 -0.29", "C 2.55 -0.02 -0.29", "C -1.22 -0.75 -0.29", "C 1.27 2.10 -0.33", "C 2.52 1.38 -0.33", "C 0.06 -2.87 -0.33", "C -1.19 -2.15 -0.33", "C -1.18 2.11 -0.43", "C 2.51 -2.87 -0.43", "C 3.74 -0.73 -0.43", "C -2.41 -0.03 -0.43"]}}, "orbital_levels_from_the_vacuum_eV": {"about": "An empty level within 1.2 eV of the vacuum is left out.", "r²SCAN+rVV10": {"free_adsorbate": {"highest_filled": -8.85, "lowest_empty": -3.11}}}, "runs_below": "They are those on the slab with its adsorbate, and any that ran out of memory. The references' had like inputs, and are left out with their warnings. The first steps were stopped after six on purpose, which the DFT code can call a failure.", "run_times": ["relaxations with a learned potential, and not DFT (51 atoms): 3 s on one shared H100.", "search for poses with the learned potential PET-MAD-S 1.6.0 and D3 (51 atoms): 336 s on 16 vCPUs (AMD EPYC).", "r²SCAN+rVV10 first steps from several poses in the DFT code, 3 runs (51 atoms): 326 to 706 s each on 8 vCPUs (AMD EPYC).", "r²SCAN+rVV10 relaxation, 5 runs (51 atoms): 84 to 322 s each on 8 vCPUs (AMD EPYC, Intel Xeon).", "r²SCAN+rVV10 forces at displaced structures, for vibrations, in the DFT code, 2 runs (51 atoms): 859 to 1,021 s each on 8 vCPUs (AMD EPYC).", "r²SCAN+rVV10 single point, 2 runs (51 atoms): 140 to 314 s each on 8 vCPUs (AMD EPYC).", "rev-vdW-DF2 and RPBE single points (51 atoms): 275 s on 8 vCPUs (AMD EPYC)."]}